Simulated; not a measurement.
{"formula": "Na2CdPt2O6", "space_group": "C2/m", "property": "band gap", "method": {"name": "HSE06, without phonons or spin–orbit coupling, but for the values that name the coupling", "program": "dft", "known_error": "We have no test on such crystals, and in our tests on nine compounds of Pd, Pt or Ir without moments, none an oxide, fluoride or chloride, HSE06 missed the measured gap by 0.3 eV on average, either way."}, "notes": ["If this gap lies between the filled and the empty d levels of Pt, excitations within that shell can absorb light far below it.", "HSE06's band edges were sought on its k-mesh, at points where the ground state's bands lie at or near their edges, and where its own levels pointed to a narrower gap. So a place that symmetry doesn't fix is usually taken from those bands, and is only rough.", "The change that spin–orbit coupling makes to the gap is from HSE06 made self-consistent with it.", "Coordinates of k are in the reciprocal axes of the conventional cell."], "structure": {"cell": {"a": 5.41, "b": 9.636, "c": 5.653, "beta": 108.54}, "sites": [["Na", "4g", 0, 0.1625, 0], ["Cd", "2c", 0, 0, 0.5], ["Pt", "4h", 0, 0.335, 0.5], ["O", "4i", 0.2925, 0, 0.2987], ["O", "8j", 0.2417, 0.1843, 0.6991]], "relaxed_in": "r²SCAN", "starting_structure": "a calculated one from the Alexandria database"}, "values": {"band_gap_eV": 3.14, "gap_type": "indirect", "valence_top_at": "zone-boundary point k = (0, 1, 0)", "conduction_bottom_at": "near k = (0.71, 0, −0.35)", "least_direct_gap_eV": 3.4, "least_direct_gap_at": "near k = (0.1, 1, 0.36)", "band_gap_with_spin_orbit_eV": 3.15, "least_direct_gap_with_spin_orbit_eV": 3.38}, "ground_state": {"method": "r²SCAN", "program": "dft", "energy_above_hull_meV_per_atom": 36, "band_gap_eV": 1.88, "band_gap_with_spin_orbit_eV": 1.85, "magnetic_order": "none"}, "run_times": {"this_property": ["HSE06 single point with band energies, 3 runs (11 atoms): from 5 s (3×3×3 k-mesh, bands at 3 k-points) to 27 s (80 k-points, bands at 6 k-points) on 16 vCPUs, summing to 41 s.", "HSE06+SOC single point with band energies (11 atoms, 3×3×3 k-mesh, bands at 3 k-points): 89 s on 16 vCPUs (Intel Xeon).", "Together these used 35 vCPU-minutes."]}}